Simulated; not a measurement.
{"formula": "YFe2Co2", "space_group": "I4/mmm", "property": "plasma frequency and Fermi velocity", "method": {"name": "r²SCAN", "program": "The DFT code and BoltzTraP2 26.3.1", "known_error": "In our tests on 28 metals, its plasma frequencies missed the measured ones by 13% in the median and were mostly too high, most of all in the magnets Fe and FeSn, at 1.7 and 2.6 times the measured."}, "notes": ["BoltzTraP2 interpolated the bands from 1635 irreducible k-points. The sums over the Fermi surface are at 300 K, without spin–orbit coupling. The plasma frequency is Drude's, unscreened. All electrons are taken to have one mean free path λ, which isn't calculated. Correlations that make electrons heavier are left out.", "These are the figures of the magnetic order that is given, and can change much with that order.", "The remaining notes are on the crystal's structure and ground state.", "r²SCAN puts the magnetic metals Cr, Fe and Co too low in energy beside many of their compounds, so one that has been made can seem unstable, most of all where that element is among its competing phases.", "r²SCAN can give a metal moments that are too large, or that the real one lacks, and can choose the wrong order."], "values": {"plasma_frequency_eV": 4.27, "rms_fermi_velocity_1e5_m_per_s": 4.3, "resistivity_times_mean_free_path_1e-16_ohm_m2": 13.7, "lowest_plasma_frequency_eV": 4.16, "highest_plasma_frequency_eV": 4.48, "resistivity_times_mean_free_path_along_best_axis_1e-16_ohm_m2": 12.6, "resistivity_times_mean_free_path_along_worst_axis_1e-16_ohm_m2": 14.3, "spin_polarisation_of_current_percent": 42}, "structure": {"cell": {"a": 3.926, "c": 9.807}, "sites": [["Y", "2a", 0, 0, 0], ["Fe", "4d", 0, 0.5, 0.25], ["Co", "4e", 0, 0, 0.3843]], "relaxed_in": "r²SCAN", "starting_structure": "a calculated one from the Alexandria database"}, "ground_state": {"method": "r²SCAN", "program": "dft", "energy_above_hull_meV_per_atom": 137, "magnetic_order": "ferromagnetic"}, "notes_on_the_results": {"notes": ["The plasma frequency is 4.16 eV in the ab plane and 4.48 along c, with a root mean square of 4.27.", "The resistivity times λ is 14.3 × 10⁻¹⁶ Ω m² in the ab plane and 12.6 along c, with a harmonic mean of 13.7.", "The mean plasma frequency is 3.60 eV for the majority spin and 2.30 eV for the minority spin, which add in squares. In these sums the two spins have 0.19 and 0.38 states per eV and atom, with root-mean-square velocities of 6.24 and 2.85 × 10⁵ m/s. With one relaxation time, the current's spin polarisation is 42%, in favour of the majority spin."]}, "run_times": {"this_property": ["r²SCAN single point with band energies (5 atoms, 1,125 k-points, bands at 100 k-points, spin-polarised): 24 s on 4 vCPUs (AMD EPYC).", "r²SCAN single point with band energies, 8 runs (5 atoms, 1,125 k-points, spin-polarised): from 10 s (bands at 545 k-points) to 18 s (bands at 320 k-points) on 16 vCPUs (AMD EPYC), summing to 1.7 min.", "BoltzTraP2, band interpolation and Boltzmann transport, 4 runs (5 atoms): from 13 s (7 bands, 264 irreducible k-points) to 27 s (9 bands, 1,635 irreducible k-points) on 4 vCPUs (Intel Xeon), summing to 68 s.", "Together these used 34 vCPU-minutes."]}}